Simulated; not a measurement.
{"formula": "B4C", "space_group": "R-3m", "property": "point defect", "of": {"defect": "Si on C's site", "site": ["C", "3a", 0, 0, 0]}, "method": {"name": "r²SCAN supercell at one k-point, searched from several starting structures in PBEsol, corrected for its size, and set against HSE06's band edges", "program": "VASP 6.6.1, with our DFT code for the band edges and the permittivity, and pydefect 0.10.1 for the correction", "known_error": "This sort of defect wasn't checked systematically, but donors' levels deeper than 0.1 eV were 0.4 eV from measured ones on average, and anion vacancies' 0.6 eV; formation energies were 0.5 eV off for Schottky and Frenkel pairs, nearly all in halides, and a like calculation of neutral oxygen vacancies was 0.8 eV off."}, "notes": ["An electron that might trap itself beside it wasn't sought. Only the nearest neighbours are listed, so longer bonds may be left out. HSE06 often makes so wide a gap too narrow, by a few tenths of an eV or, in the widest, by over 2 eV, so levels may lie further from one edge or both than is given, and one just inside the true gap may be missed. The edges' error also passes into the formation energies of charged states, and of those with a shallow or localised carrier.", "The remaining notes are on the crystal's structure and ground state.", "A real form can lie above another if it is made at high pressure or temperature. DFT can also misrank two forms, as r²SCAN puts rutile above anatase, and hcp Co above bcc.", "The gap in r²SCAN is typically 20 to 30% too narrow, by our tests."], "caution": "Some of these results are doubtful; see the notes after them.", "values": {"host_band_gap_eV": 2.53, "stable_charges": [1, 0], "further_charges_may_be_stable": true, "transition_levels": [{"charges": "+1/0", "above_valence_band_eV": 0.9, "below_conduction_band_eV": 1.63}], "formation_energy_with_fermi_level_at_valence_band_top_eV": {"+1": -0.35, "0": 0.56}, "formation_energy_with_fermi_level_in_mid_gap_eV": 0.56, "growth_for_these_energies": {"favours_the_defect": "most", "chemical_potentials_from_elements_at_0_K_eV": {"Si": -0.6, "C": 0.0}, "in_equilibrium_with": ["the phases into which the crystal would decompose, in its place", "elemental C", "solid SiC from the Materials Project"]}, "unpaired_electrons": {"+1": 1, "0": 0}, "capture_of_a_carrier": {"charge_before": 1, "captures": "electron", "zero_phonon_line_eV": 1.63, "relaxation_energy_eV": 0.28, "mean_phonon_energy_meV": 77, "huang_rhys_factor": null, "classical_barrier_to_nonradiative_capture_eV": 1.63, "emission_peak_if_radiative_eV": 1.35, "emission_width_at_300_K_eV": 0.36}}, "structure": {"cell": {"a": 5.632, "c": 12.076}, "sites": [["B", "18h", 0.1079, 0.8921, 0.3861], ["B", "18h", 0.166, 0.834, 0.1404], ["C", "3a", 0, 0, 0], ["C", "6c", 0, 0, 0.1098]], "relaxed_in": "r²SCAN", "starting_structure": "a calculated one from the Alexandria database"}, "ground_state": {"method": "r²SCAN", "program": "our DFT code", "energy_above_hull_meV_per_atom": 78, "magnetic_order": "none"}, "notes_on_the_results": {"notes": ["Charges from +2 to −2 were calculated, in a supercell of 120 atoms whose images lie 10.3 Å apart. There, at one mean-value k-point, away from Γ, VASP relaxed 16 defect structures with PBEsol, and then, with r²SCAN, the best at each charge that the defect held. A relaxation stops, often at its first step in the second functional, once it is predicted to gain under 4 meV more in the first or 8 meV in the second, and that gain is counted. One that runs out of steps may have up to 50 meV left. The size correction (after Kumagai and Oba) uses a static permittivity of 7.9 to 10.4 by axis. Of two sites it is on the one that is lowest at a charge of 0, by 3.89 eV in PBEsol. Its other charges were started only there, and on another site its levels may differ.", "Aligned by the mean electrostatic potential, HSE06's valence-band top lies 0.54 eV below r²SCAN's, and its conduction-band bottom 0.18 eV above r²SCAN's, whose gap is 1.80 eV with the supercell's settings. Unless it is said below, a deep level stays put while those edges move, so its depth changes by that edge's shift.", "It isn't clear whether one of its orbitals shifts with a band edge from r²SCAN to HSE06, which leaves its level (+2/+1) unsettled.", "At a charge of 0, it has 2 C at 1.74 Å and 1 B at 2.10 Å, where C had 2 C at 1.33 Å, and lies 0.8 Å off the site. At a charge of +1, with one unpaired electron and 46% of the atoms' spin on two C, it has 2 C at 1.80 Å and 3 B at 2.06 to 2.13 Å, where C had 2 C at 1.33 Å, and lies 0.9 Å off the site. At a charge of +2, it has 2 C at 1.83 to 1.86 Å and 7 B at 2.04 to 2.23 Å, where C had 2 C at 1.33 Å and 2 B at 2.34 Å, and lies 1.0 Å off the site.", "These energies put the crystal 36 meV per atom above its competing phases of other formulas, so it is taken as level with them, which narrows the chemical potentials' range or fixes them.", "At a charge of +1 the defect can capture an electron from the conduction-band bottom, which frees 1.63 eV. The atoms then move, by 8.2 amu^½ Å in mass-weighted distance, and give 0.28 eV to phonons, so the emission peaks at 1.35 eV. Of that relaxation, 0.02 eV is the correction for the cell's size, mostly for the ions' polarisation beyond it. The motion and its forces are only those within the cell. By the forces that set off that motion, the phonons' mean energy is 77 meV, and so the Huang–Rhys factor is 3.6. That makes the band 0.34 eV wide at half its height in the cold, and 0.36 eV at 300 K. The two states' parabolas cross 1.6 eV up, which is the classical barrier to capture without light. Any error in HSE06's gap passes into these energies. Stiff modes rule the phonons' mean energy, and far softer ones the atoms' motion, so that Huang–Rhys factor can't be trusted. In our tests in GaN, this method's emission peaks were 0.15 to 0.9 eV too low.", "The energy at a charge of +2 turns on whether one of its orbitals shifts with a band edge from r²SCAN to HSE06, so neither that nor its levels are settled. Whether a charge more positive than +1 is stable isn't known, since that turns on an energy that this method can't give.", "These numbers aren't settled, and are only for information. With the Fermi level at the valence-band top, the formation energy came out at −0.57 eV at a charge of +2. Counted from the valence-band top, the runs put the level (+2/+1) at 0.23 eV.", "With the Fermi level less than 0.35 eV above the valence-band top its energy is below zero, so it would form until it had pushed the Fermi level back.", "The remaining notes are on the crystal's structure and ground state.", "The crystal lies 78 meV per atom above another structure of this formula, one from the Materials Project in space group Cm."]}, "run_times": {"this_property": ["Our DFT code, r²SCAN single point (15 atoms, 80 k-points): 3 s on 4 vCPUs (AMD EPYC).", "Our DFT code, HSE06 single point with band energies (15 atoms, 80 k-points, bands at 5 k-points): 31 s on 16 vCPUs (AMD EPYC).", "Our DFT code, r²SCAN single point with band energies (15 atoms, 175 k-points, bands at 4 k-points): 7 s on 4 vCPUs (AMD EPYC).", "Our DFT code, r²SCAN DFPT Γ-point phonons, permittivity and Born charges with their ground state (15 atoms, 175 k-points, further k-points of its own for the field's response): 18 s on 16 vCPUs (AMD EPYC).", "pydefect, finite-size charge corrections, 16 runs: 2 to 3 s each on 4 vCPUs (AMD EPYC), summing to 34 s.", "Its runs, timed or not, include those on the perfect crystal, and any on an element, but not those behind its hull of competing phases."]}}